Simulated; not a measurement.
{"formula": "LaY3Ni2", "space_group": "C2/m", "property": "plasma frequency and Fermi velocity", "method": {"name": "r²SCAN", "program": "The DFT code and BoltzTraP2 26.3.1", "known_error": "In our tests on 28 metals, its plasma frequencies missed the measured ones by 13% in the median and were mostly too high, most of all in the magnets Fe and FeSn, at 1.7 and 2.6 times the measured."}, "notes": ["BoltzTraP2 interpolated the bands from 1397 irreducible k-points. The sums over the Fermi surface are at 300 K, without spin–orbit coupling. The plasma frequency is Drude's, unscreened. All electrons are taken to have one mean free path λ, which isn't calculated. Correlations that make electrons heavier are left out.", "These are the figures of the magnetic order that is given, and can change much with that order."], "caution": "The crystal's structure or ground state is in some doubt; see the notes after the results.", "structure": {"cell": {"a": 16.618, "b": 3.886, "c": 11.957, "beta": 125.48}, "sites": [["La", "4i", 0.1558, 0, 0.255], ["Y", "4i", 0.1535, 0, 0.7511], ["Y", "4i", 0.4125, 0, 0.0595], ["Y", "4i", 0.4174, 0, 0.5501], ["Ni", "4i", 0.2335, 0, 0.0447], ["Ni", "4i", 0.2341, 0, 0.5529]], "relaxed_in": "r²SCAN", "starting_structure": "a calculated one from the Alexandria database"}, "values": {"plasma_frequency_eV": 1.87, "rms_fermi_velocity_1e5_m_per_s": 1.96, "resistivity_times_mean_free_path_1e-16_ohm_m2": 30.3, "lowest_plasma_frequency_eV": 1.6, "highest_plasma_frequency_eV": 2.03, "resistivity_times_mean_free_path_along_best_axis_1e-16_ohm_m2": 26.3, "resistivity_times_mean_free_path_along_worst_axis_1e-16_ohm_m2": 38.3, "spin_polarisation_of_current_percent": 11}, "ground_state": {"method": "r²SCAN", "program": "dft", "energy_above_hull_meV_per_atom": 41, "magnetic_order": "ferromagnetic", "kind_of_order_is_decided_in_this_method": false}, "notes_on_the_results": {"notes": ["The plasma frequency is 2.03 eV along b, 1.95 at 13° from [101] and 1.60 at 10° from [10−1], with a root mean square of 1.87.", "The resistivity times λ is 26.3 × 10⁻¹⁶ Ω m² along b, 28.8 at 18° from the normal to the bc plane and 38.3 at 18° from c, with a harmonic mean of 30.3.", "The mean plasma frequency is 1.39 eV for the majority spin and 1.25 eV for the minority spin, which add in squares. In these sums the two spins have 0.52 and 0.39 states per eV and atom, with root-mean-square velocities of 1.94 and 2.00 × 10⁵ m/s. With one relaxation time, the current's spin polarisation is 11%, in favour of the majority spin.", "The remaining notes are on the crystal's structure and ground state.", "The magnetic order is undecided, since a rougher run with opposed spins, which are slight within the atomic spheres, ended near or below parallel spins and wasn't followed up. DFT often gives a metal weak moments that the real one lacks, so this one's may not be real."]}, "run_times": {"this_property": ["r²SCAN single point with band energies, 9 runs (12 atoms, 300 k-points, spin-polarised): from 87 s (bands at 69 k-points) to 2.9 min (bands at 320 k-points) on 16 vCPUs (AMD EPYC), summing to 19 min.", "BoltzTraP2, band interpolation and Boltzmann transport, 4 runs (12 atoms, 19 bands): from 4 s (69 irreducible k-points) to 12 s (1,397 irreducible k-points) on 4 vCPUs (AMD EPYC), summing to 26 s.", "Together these used 5.0 vCPU-hours."]}}